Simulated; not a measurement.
{"formula": "MnPS3", "space_group": "R-3", "property": "magnetocrystalline anisotropy and orbital moments", "method": {"name": "r²SCAN with spin–orbit coupling, in the projected form, by second variation", "program": "dft", "known_error": "On insulators with first-row d³ or high-spin d⁵ ions in our tests, it missed the measured anisotropy by up to 0.35 meV per magnetic atom. On eight of those in the DFT code, second variation missed by up to 0.13 meV, which was half of that crystal's measured value, and gave the wrong sign for one with a tiny anisotropy. r²SCAN has no unique form for spins that can tilt. On 60 random magnets with small cells, in the DFT code but with older PAW data and coarser k-meshes, the spin–orbit part in its multicollinear form, which we trust less, differed from the projected form's by a median of 21%, and had the other sign for 6. In the projected form, second variation came within 10% of self-consistent runs for 56 of the 58 of those that had both."}, "notes": ["The anisotropy is for 0 K, and includes the dipolar energy. We haven't tested the orbital moments against measurements.", "The remaining notes are on the crystal's structure and ground state.", "Without a U, the gap in r²SCAN+rVV10 of a compound with moments on an open d shell can be several times too narrow.", "r²SCAN+rVV10 can choose the wrong magnetic order, or give one to a crystal that really has none."], "caution": "Some of these results are doubtful; see the notes after them.", "values": {"anisotropy_constant_MJ_per_m3": 0.0037, "anisotropy_energy_meV_per_magnetic_atom": 0.0024, "easy_axis": "c", "direction_is_clear_of_the_known_error": false, "orbital_moments_μB": {"spins along c": {"Mn": 0.004}, "spins along a": {"Mn": 0.006}}}, "structure": {"cell": {"a": 6.033, "c": 19.335}, "sites": [["Mn", "6c", 0, 0, 0.1671], ["P", "6c", 0, 0, 0.4431], ["S", "18f", 0.0014, 0.3263, 0.5835]], "relaxed_in": "r²SCAN+rVV10", "starting_structure": "a calculated one from the Alexandria database"}, "ground_state": {"method": "r²SCAN+rVV10", "program": "dft", "energy_above_hull_meV_per_atom": 0, "magnetic_order": "antiferromagnetic"}, "notes_on_the_results": {"notes": ["In the calculated order, spins are opposed in all of the Mn–Mn pairs at 3.48 Å. The real crystal's pattern can be another.", "Spin–orbit coupling is added to the collinear state by second variation. In r²SCAN the spin moments within atomic spheres are Mn ±4.34 μB. Without spin–orbit coupling, and on a rough k-mesh, the gap is about 2.1 eV.", "The easy axis comes out as c. Spins at right angles to it, along a, cost 0.0024 meV per magnetic atom more, so K = 0.0037 MJ/m³, to within about 0.0043 from the k-points and their smearing. K is too near its error, so which direction is easier isn't settled.", "In meV per magnetic atom, the energy along a less that along c is made of −0.043 from spin–orbit coupling in second variation and +0.045 from the dipolar fields between the atoms (without a sample's shape). Half the change in each element's spin–orbit energy is Mn −0.017, P −0.001, S −0.024. That splits what two elements cause together equally between them, and would add up to the first part if second order were exact.", "Orbital moments are means over a site's atoms, projected on orthogonalised (Löwdin) atomic orbitals, in second variation, and positive where parallel to the atom's spin.", "The dipolar part is summed over the spin density of the run without spin–orbit coupling. It leaves out each atom's field on itself, taking an atom to be all the points that lie nearest to it. With touching spheres as the atoms, it would be +0.043 meV per magnetic atom, in place of +0.045.", "In its projected form, r²SCAN sees the spin density only along the direction that is being tested, so a tilt of the spins away from that direction has no exchange field.", "The finest k-mesh has 512 points, with a smearing of 0.05 eV. The directions are compared by their free energies at that smearing. The PAW data and the cutoff, of 528 eV, are the defaults of the DFT code."]}, "run_times": {"this_property": ["r²SCAN single point (10 atoms, 4×4×4 k-mesh, spin-polarised): 16 s on 4 vCPUs (Intel Xeon).", "NumPy and SciPy, dipolar sum over the spin density: 8 s on 4 vCPUs (Intel Xeon).", "r²SCAN single point with force-theorem magnetic anisotropy, continued from the converged state (10 atoms, 4×4×4 k-mesh, 8×8×8 k-mesh for the non-self-consistent bands, spin-polarised): 1.9 min on 4 vCPUs (Intel Xeon).", "Together these used 9.1 vCPU-minutes."]}}